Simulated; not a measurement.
{"formula": "YbIr", "space_group": "Pm-3m", "property": "Mössbauer parameters", "of": {"nucleus": "193Ir"}, "method": {"name": "r²SCAN", "program": "dft", "known_error": "In our tests its isomer shifts missed 7 measured ones by 0.12 mm/s on average, of a range of 2.5, but none was in an alloy."}, "notes": ["The parameters are for atoms at rest. They are calculated with harder PAW data than usual. Velocities are for the γ ray of 73 keV.", "The hyperfine field rests on the calculated magnetic order, leaves out its orbital and dipolar parts, which can be as large, and isn't given as a value. It has hardly been tested at this nucleus, and may be several times off.", "The isomer shift is against Ir metal, from the density at the nucleus by a straight line that is fitted to the measured shifts of 7 sites. So few sites make the known error itself unsure, and five of them are complex ions, which we calculated in salts of our own choice.", "The values leave out spin–orbit coupling.", "The remaining notes are on the crystal's structure and ground state.", "r²SCAN binds trivalent Yb too weakly, by about 0.6 eV for each Yb atom beyond its usual error, and divalent YbCl₂ by 0.4, in our tests against measurement. It also puts Yb's filled 4f levels too high, which narrows the gap of a compound of divalent Yb or closes it.", "r²SCAN can give a metal moments that are too large, or that the real one lacks, and can choose the wrong order."], "caution": "The crystal's structure or ground state is in some doubt; see the notes after the results.", "values": {"sites": {"Ir": {"isomer_shift_mm_per_s": 1.08, "quadrupole_splitting_mm_per_s": 0, "contact_hyperfine_field_T": null}}}, "structure": {"cell": {"a": 3.357}, "sites": [["Yb", "1a", 0, 0, 0], ["Ir", "1b", 0.5, 0.5, 0.5]], "relaxed_in": "r²SCAN", "starting_structure": "a measured one from the Crystallography Open Database"}, "ground_state": {"method": "r²SCAN", "program": "dft", "energy_above_hull_meV_per_atom": 61, "magnetic_order": "ferromagnetic"}, "notes_on_the_results": {"notes": ["At Ir the calculation gives a contact hyperfine field of −17.7 T, counted as positive along the crystal's net spin moment.", "By Löwdin's projections, Ir's d orbitals hold 8.10 electrons. These counts move charge from anions to cations, so they compare only between sites with like neighbours, and to about 0.03 electron.", "The remaining notes are on the crystal's structure and ground state.", "Spin–orbit coupling takes the ground state's density of states at the Fermi level from 1.67 to 4.16 per eV per atom. So large a change may come from a sharp peak, and is then unreliable.", "Spin–orbit coupling takes the ground state's largest spin moment from 0.63 to 0.43 μB."]}, "run_times": {"this_property": ["r²SCAN single point with electric field gradients, 2 runs (2 atoms, spin-polarised, 800 eV cutoff): 86 s (9,826 k-points) and 2.8 min (27,436 k-points) on 4 vCPUs (AMD EPYC).", "r²SCAN single point (2 atoms, 5,488 k-points, spin-polarised): 41 s on 4 vCPUs (AMD EPYC).", "Together these used 19 vCPU-minutes."]}}